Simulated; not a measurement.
{"formula": "La3MoO7", "space_group": "P2_12_12_1", "property": "surface energy and band edges", "of": {"face": "(0 1 0)", "termination": "2 O (out of 3 O), with half a plane of La2Mo2 at 0.24 Å, O (out of 3 O) at 0.52 Å, O at 0.69 Å, La4O6 at 2.21 Å, O at 3.74 Å, 3 O at 3.88 Å and La2Mo2 at 4.15 Å beneath it as cut"}, "method": {"name": "r²SCAN+U (U = 2.7 eV on Mo) on a slab", "program": "dft", "known_error": "Magnets with a gap are untested, and on ten faces of other crystals ionisation energies were on average 0.8 eV too low in r²SCAN and 0.4 eV off in HSE06, and up to 1.7 and 1.1 too low. No slab in those tests had a U."}, "notes": ["Those differ slightly, which adds to the error of any difference between the runs, and can by itself fail a check.", "The slab was started in the crystal's magnetic order, and no other was tried at the face.", "The band edges are the crystal's own, and leave out the face's states in the gap.", "The moments are sizes, for each element's outermost atoms, however deep those lie. Each is within a sphere whose radius is about 0.4 of its atom's shortest bond, so a change in that bond at the face changes the value by that alone.", "The cut isn't flat, but goes round some atoms.", "The cut breaks 14.1 La–O (2.43 to 2.61 Å) and 2.4 Mo–O (1.97 Å) bonds per nm², for the two new faces together.", "The slab is bare and stoichiometric. A learned potential (PET-OMat) chose its cut and starting positions, from which r²SCAN+U relaxed it, with its middle held. A reconstruction may have been missed.", "The remaining notes are on the crystal's structure and ground state.", "The gap in r²SCAN+U may be too narrow, but a U on Mo or W can also open a gap in a crystal that is really a metal.", "r²SCAN+U can choose the wrong magnetic order, or give one to a crystal that really has none.", "A U can give moments to a compound with one d electron that really has none, as it does the metal SrVO₃, and VO₂, whose ions really pair."], "caution": "Some of these results are doubtful; see the notes after them.", "structure": {"cell": {"a": 7.653, "b": 7.739, "c": 11.097}, "sites": [["La", "4a", 0.0293, 0.0093, 0.2462], ["La", "4a", 0.1918, 0.2537, 0.5198], ["La", "4a", 0.2014, 0.2446, 0.9655], ["Mo", "4a", 0.0028, 0.499, 0.7499], ["O", "4a", 0.0103, 0.7618, 0.3813], ["O", "4a", 0.0392, 0.7479, 0.118], ["O", "4a", 0.0757, 0.2555, 0.742], ["O", "4a", 0.1277, 0.5532, 0.6112], ["O", "4a", 0.1747, 0.9652, 0.6291], ["O", "4a", 0.1927, 0.5313, 0.8692], ["O", "4a", 0.2113, 0.9625, 0.8709]], "relaxed_in": "r²SCAN+U (U = 2.7 eV on Mo)", "starting_structure": "a calculated one from the Materials Project", "slab": {"atoms": 132, "thickness_A": 23.2, "surface_cell": {"a": 7.65, "b": 11.1, "gamma": 90.0}}}, "values": {"surface_energy_J_per_m2": 1.06, "ionisation_energy_eV": 4.32, "electron_affinity_eV": 2.66, "gap_at_face_eV": 1.3, "filled_surface_states_above_valence_top_eV": 0.21, "empty_surface_states_below_conduction_bottom_eV": 0.15, "tensile_surface_stress_averaged_over_directions_N_per_m": 0.4, "outer_atoms_move_out_from_slab_middle_A": {"O": {"least": -0.16, "greatest": 0.12}}, "moment_within_spheres_of_topmost_atoms_μB": {"Mo": 0.44}, "their_moment_within_spheres_in_the_crystal_μB": {"Mo": 0.49}}, "ground_state": {"method": "r²SCAN+U", "program": "dft", "energy_above_hull_meV_per_atom": 0, "magnetic_order": "antiferromagnetic"}, "notes_on_the_results": {"notes": ["Relaxing moves O atoms by up to 1.2 Å, so the values are of a face that has rearranged, and may no longer end as it was cut.", "A calculation of the band edges in HSE06 failed.", "In the slab's middle, the orbitals that have a U started from the crystal's own filling. Near its faces they went on from a thinner slab's, which had started from that too. The free atoms were slightly shaken. Some or all of the outer Mo ions ended in another filling than the crystal's. The outer ions' other fillings weren't searched, and one may lie lower.", "Another cut of this face gives 1.05 J/m²."]}, "run_times": {"this_property": ["The learned potential PET-OMat, first guess at the structure, which DFT may not use (44 atoms): 12 s on 4 vCPUs (AMD EPYC).", "The learned potential PET-OMat, screening and relaxations of candidate slabs, 4 runs: from 3.1 min (at most 96 atoms, 1 face) to 11 min (at most 200 atoms, 6 faces) on 16 vCPUs (AMD EPYC), summing to 27 min.", "r²SCAN+U single point, 16 runs (spin-polarised): from 42 s (44 atoms, 24 k-points) to 13 min (132 atoms, 6 k-points, cell with vacuum) on 16 vCPUs (AMD EPYC), summing to 58 min.", "r²SCAN+U relaxation in a fixed cell, 10 runs (spin-polarised): from 95 s (44 atoms, 24 k-points, 6 steps) to 15 min (88 atoms, 6 k-points, cell with vacuum, 11 steps) on 16 vCPUs (AMD EPYC), summing to 72 min.", "r²SCAN+U relaxation in a fixed cell (132 atoms, 6 k-points, spin-polarised, cell with vacuum, 9 steps): 9.5 min on 32 vCPUs (Intel Xeon).", "r²SCAN+U single point with band energies, 4 runs (spin-polarised): from 36 s (44 atoms, 18 k-points, bands at 1 k-point) to 9.5 min (132 atoms, 6 k-points, bands at 17 k-points, cell with vacuum) on 16 vCPUs (AMD EPYC), summing to 28 min.", "HSE06 single point with band energies (44 atoms, 18 k-points, bands at 2 k-points, spin-polarised): 3.1 min on 32 vCPUs (AMD EPYC).", "PBEsol+U single point, 2 runs (44 atoms, 4 k-points, spin-polarised): 21 to 26 s each on 4 vCPUs (AMD EPYC).", "PBEsol+U search for the lowest filling of the orbitals (44 atoms, 4 k-points, spin-polarised, light settings): 6.9 min on 4 vCPUs (AMD EPYC).", "HSE06 single point with band energies (44 atoms, 18 k-points, bands at 2 k-points, spin-polarised): 15 min on 32 vCPUs (AMD EPYC).", "HSE06 single point, unfinished, 2 runs (88 atoms, 4 k-points, spin-polarised, cell with vacuum): 13 h each on 32 vCPUs (AMD EPYC).", "Together these used 865 vCPU-hours.", "These runs were for 5 cuts of its faces together."]}}